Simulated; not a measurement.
{"formula": "Cs2HgNbCl6", "space_group": "C2/m", "property": "orbital make-up of the electronic states", "method": {"name": "r²SCAN+rVV10, with Löwdin's projections of the states", "program": "our DFT code", "known_error": "In our tests on 61 crystals, our DFT code and VASP agreed within 0.05 eV on a centre and 1 point on a share nine times in ten, but another choice of orbitals often changes a share by 10 to 60% of itself, and typically moves a centre by 0.1 eV, or by 0.3 for an early metal's d and 0.7 for a metal's p."}, "notes": ["Our DFT code projects the states on free atoms' orbitals, made orthogonal by Löwdin's method, and our own script averages over energy, so counts and shares are approximate.", "A shell's centre is the mean energy of the middle 80% of its filled states, over all its element's atoms, and its marks are the means around their 10% and 90% points. Its count includes its share of the bonds, so a formally empty shell has one too.", "Energies are from the valence-band top, and states are counted down to −17 eV. A shell may have gaps between its marks, so its centre is a mean and needn't be a level. Weight in a distant band can pull a mark far out, and the centre too.", "The shares of the highest filled and the lowest empty state are means over any states that are degenerate with them. Those within 0.3 eV can differ, since a flatter band nearby can outweigh that state.", "The rest of the states lies in shells that aren't named, such as most elements' outer s, or in no orbital, as between the atoms. Most metals' empty p shells aren't projected on, so their neighbours' counts and shares take in part of that weight.", "The empty d shell of Cs isn't projected on, so the other atoms' shares take in part of that weight.", "These states are calculated without spin–orbit coupling, which would split Cs 5p and Hg 5d.", "The remaining notes are on the crystal's structure and ground state.", "Without a U, the gap in r²SCAN+rVV10 of a compound with moments on an open d shell can be several times too narrow.", "r²SCAN+rVV10 can choose the wrong magnetic order, or give one to a crystal that really has none."], "caution": "The crystal's structure or ground state is in some doubt; see the notes after the results.", "structure": {"cell": {"a": 12.533, "b": 7.063, "c": 17.725, "beta": 106}, "sites": [["Cs", "4i", 0.1337, 0, 0.4105], ["Cs", "4i", 0.2968, 0, 0.9115], ["Hg", "4i", 0.4181, 0, 0.2455], ["Nb", "2a", 0, 0, 0], ["Nb", "2d", 0, 0.5, 0.5], ["Cl", "4i", 0.1932, 0, 0.0789], ["Cl", "4i", 0.368, 0, 0.579], ["Cl", "8j", 0.0444, 0.24, 0.9162], ["Cl", "8j", 0.1099, 0.2598, 0.5837]], "relaxed_in": "r²SCAN+rVV10", "starting_structure": "a calculated one from the Alexandria database"}, "values": {"filled_shells": {"Cs 5p": {"electrons_per_atom": 6.0, "centre_eV": -8.54, "lower_mark_eV": -8.6, "upper_mark_eV": -8.3}, "Hg 5d": {"electrons_per_atom": 10.0, "centre_eV": -5.35, "lower_mark_eV": -5.5, "upper_mark_eV": -5.1}, "Nb 4d": {"electrons_per_atom": 3.5, "centre_eV": null, "lower_mark_eV": null, "upper_mark_eV": -0.2}, "Cl 3p": {"electrons_per_atom": 5.5, "centre_eV": -3.87, "lower_mark_eV": -5.3, "upper_mark_eV": -2.8}}, "shares_within_0.3_eV_of_the_valence_band_top_percent": {"Nb 4d": 68, "Cl 3p": 27, "the rest": 5}, "shares_within_0.3_eV_of_the_conduction_band_bottom_percent": {"Nb 4d": 72, "Cl 3p": 23, "the rest": 5}, "shares_of_the_highest_filled_state_percent": {"Nb 4d": 67, "Cl 3p": 30, "the rest": 3}, "shares_of_the_lowest_empty_state_percent": {"Nb 4d": 73, "Cl 3p": 19, "the rest": 8}, "other_spins_edge_below_the_valence_band_top_eV": 1.37, "other_spins_edge_above_the_conduction_band_bottom_eV": 0.42, "top_and_bottom_have_opposite_spins": false}, "ground_state": {"method": "r²SCAN+rVV10", "program": "our DFT code", "energy_above_hull_meV_per_atom": 114, "magnetic_order": "ferromagnetic", "kind_of_order_is_decided_in_this_method": false}, "notes_on_the_results": {"notes": ["Part of Nb 4d lies far down, among the s bands, which pull its lower mark down to −11.6 eV, and can pull its centre too, which comes out at −4.50 eV, so neither is given as a value.", "The highest energy at which Cs 5p holds most of the states is −8.36 eV, and the next band begins 2.45 eV above that.", "The remaining notes are on the crystal's structure and ground state.", "The crystal's relaxation began in space group R-3m with 20 atoms in the primitive cell, and didn't keep that symmetry.", "The crystal's strongest bonds, judged by their lengths, formed layers before its relaxation, and now form a three-dimensional network.", "The magnetic order is undecided, since the lowest states are too close to rank with confidence. The spins lie 7.1 Å or more apart and hardly couple, so they would be paramagnetic at all but the lowest temperatures."]}, "run_times": {"this_property": ["Our DFT code, r²SCAN+rVV10 single point with density of states (20 atoms, 5×5×5 k-mesh, 9×9×9 k-mesh for the density of states, spin-polarised): 9.4 min on 16 vCPUs (Intel Xeon)."]}}